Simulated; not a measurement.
{"material": "amorphous SiO₂/largely crystalline HfO₂ with an oxide layer of 75% B and 25% Ti", "family": "dipole layers between amorphous silica and largely crystalline hafnia", "design": {"dopant": "B", "codopant": "Ti", "share": 25}, "added_cations_1e14_per_cm2": {"B": 5.44, "Ti": 1.81}, "method": "Learned potentials made this structure. NEP89 quenched the two films, and PET-MAD relaxed them, and then, with every mass set to 25 u, melted the middle of the stack at 5000 K, held it at 3200 K for 4.5 ps, cooled it to 1400 K in 9 ps and then to 100 K, and relaxed it. r²SCAN at 500 eV (PAW, Γ point, dipole correction) then relaxed it for up to 12 steps, towards 0.12 eV/Å. Atoms tagged 0 stayed where the potentials put them, and those tagged 2 moved as one body. The undoped stacks' and crystalline oxides' values were calculated beforehand in the DFT code, with the same PAW files. A threshold shift is the vacuum step of a blank, which is the same stack with a layer of HfO₂, less this stack's.", "check_against_measurements": "This method missed its check: for six elements, differences between mean shifts were 0.32 V off, where 0.25 was allowed and predicting no change gives 0.44. That supports a large change's direction, and not its size. The other quantities are unchecked. No measured shift was compared for B. Measured with Ti alone, in other stacks: about +0.25 V for 1 nm of its oxide (Maeng et al., Applied Physics Letters 96, 082905, 2010).", "limits": "There is no silicon channel, gate metal or fixed charge, and the layer was put at the interface by hand. The potentials have no explicit long-range electrostatics. PET-MAD's energies favour large dipoles more than r²SCAN's do, so it probably exaggerates differences between layers. The slab's free faces can set its gap. The melt's height is fixed by an assumed volume for each oxide, which the added thickness mostly repeats.", "note": "This is one small glass. Its step scatters from glass to glass by 0.6 to 1.2 V, depending on the layer, so only the mean of many is a prediction. A state's shares are as the DFT code divides it among the atoms, and another division would give other shares.", "zero_of_the_shifts": "The blank only adds HfO₂ to HfO₂, which should shift nothing, yet its vacuum step lies 0.26 ± 0.05 V from that of the stack with no layer, for an unknown cause. So the zero of these shifts is unsure by about that much, and those from the blank were mostly more negative than the measured ones. This layer's mean shift is negative from the blank and positive from the stack with no layer, so the calculation doesn't show which way it moves a threshold.", "threshold_shift_of_all_cells_V": {"mean": -0.088, "standard_error": 0.072, "cells": 128, "mean_from_the_stack_with_no_layer": 0.177}, "r2SCAN": {"vacuum_step_hafnia_less_silica_eV": -1.845, "slab_gap_eV": 3.514, "highest_filled_state_shares": {"O": 0.95, "Si": 0.0, "Hf": 0.04, "B": 0.0, "Ti": 0.01}, "lowest_empty_state_shares": {"O": 0.21, "Si": 0.01, "Hf": 0.04, "B": 0.02, "Ti": 0.73}, "threshold_shift_V": -0.099, "largest_force_left_eV_per_angstrom": 0.092, "dopants": {"B": {"effective_coordination_number": 2.95, "oxygen_bond_angstrom": 1.367, "share_of_its_oxygens_on_Si": 0.44, "share_of_its_oxygens_on_Hf": 0.44}, "Ti": {"effective_coordination_number": 4.07, "oxygen_bond_angstrom": 1.837, "share_of_its_oxygens_on_Si": 0.33, "share_of_its_oxygens_on_Hf": 0.44}}, "Si_O_Si_bridges": 42, "oxygens_on_one_Si": 12, "O_O_bonds": 0}, "structure_from_the_learned_potentials": {"cell_angstrom": [10.5, 10.5, 29.0], "elements": "O O O O O Si Si O Si Si Si Si O O O O O O Si O O O Si O Si Si O Si Si O O O O O O Si O O O O Si O O O O Si Si Si O O O Si Si Si O O O O O O O Si O O O Si O O Si Si O O Hf Hf O Hf Hf O Hf O O O O O Hf O O O O Hf O O Hf Hf Hf Hf Hf O Hf O O Hf Hf O O O O O O O O Hf O O Hf O Hf O O O O O Hf O O Hf O O O O O Hf O O O O Hf O Hf O O O Hf O O O O O O B O O O B O B O O B Ti O Ti B O B", "tags": "111000101010110100111100010011000101110011101011010100111101110001110000212121122211121111122121111122212111222222222221211111122122211121121222111111111111111111111", "positions_angstrom": [[7.23, 0.694, 9.712], [1.163, 7.864, 9.821], [7.588, 7.973, 12.759], [3.056, 2.138, 5.44], [9.836, 2.84, 7.733], [6.588, 8.017, 8.69], [8.782, 5.338, 11.519], [6.633, 6.939, 7.486], [2.712, 8.235, 9.466], [5.746, 5.693, 6.998], [8.444, 2.744, 12.404], [9.728, 3.36, 6.179], [9.38, 10.019, 10.617], [5.384, 1.081, 14.189], [7.892, 8.933, 8.535], [3.366, 1.736, 12.739], [4.562, 0.267, 6.608], [6.863, 2.815, 7.673], [6.58, 7.132, 11.776], [1.328, 1.239, 14.306], [7.026, 2.105, 12.017], [6.485, 7.593, 10.234], [1.737, 2.535, 6.274], [1.404, 1.349, 7.35], [3.181, 6.99, 6.853], [0.52, 6.398, 10.084], [0.522, 5.616, 8.682], [4.098, 9.515, 7.474], [8.843, 9.767, 15.029], [4.056, 9.6, 13.163], [2.936, 9.624, 8.626], [5.341, 8.984, 8.363], [10.031, 4.957, 6.304], [0.986, 0.082, 12.223], [1.696, 6.51, 6.452], [10.38, 0.676, 11.188], [3.49, 8.368, 10.85], [2.678, 7.481, 13.251], [3.284, 7.019, 8.488], [5.412, 4.876, 8.359], [4.52, 0.615, 12.871], [0.479, 1.509, 9.906], [8.336, 3.376, 13.885], [1.871, 3.975, 7.043], [9.578, 1.616, 12.24], [6.883, 3.196, 6.078], [0.857, 5.058, 12.78], [2.322, 2.438, 13.769], [3.531, 8.483, 6.352], [1.425, 3.545, 12.942], [0.426, 2.668, 5.318], [3.839, 8.183, 12.403], [5.512, 3.273, 8.473], [0.095, 1.511, 8.306], [9.438, 6.39, 10.472], [8.825, 3.768, 11.166], [1.327, 5.658, 11.329], [7.216, 5.645, 11.712], [6.562, 4.777, 5.949], [5.222, 0.495, 11.417], [10.128, 10.109, 14.123], [8.46, 10.228, 9.284], [9.449, 0.382, 8.208], [4.343, 6.039, 6.273], [8.344, 2.953, 5.471], [6.284, 1.497, 10.738], [5.546, 2.715, 9.968], [5.129, 7.208, 12.45], [0.892, 5.282, 7.144], [4.426, 1.811, 6.231], [4.299, 2.592, 7.654], [5.72, 2.302, 5.383], [7.398, 1.788, 23.252], [2.263, 5.372, 18.391], [2.145, 0.644, 23.671], [0.081, 7.632, 19.529], [3.897, 1.795, 23.251], [5.522, 9.424, 20.089], [9.558, 0.2, 18.326], [2.142, 5.898, 23.679], [0.395, 3.048, 21.673], [9.145, 8.338, 23.62], [5.95, 3.845, 15.186], [3.63, 9.381, 18.466], [4.03, 3.026, 19.582], [5.65, 0.644, 23.674], [4.261, 6.905, 15.588], [8.205, 4.829, 16.89], [3.897, 6.616, 17.916], [7.291, 2.43, 19.466], [0.662, 9.122, 18.343], [0.393, 5.573, 21.864], [3.893, 7.048, 23.249], [2.254, 10.096, 17.243], [9.146, 9.706, 22.142], [6.907, 5.352, 18.637], [7.308, 8.534, 19.439], [5.697, 4.253, 20.074], [9.767, 4.116, 17.911], [3.134, 3.042, 15.018], [9.143, 5.896, 23.682], [0.394, 1.791, 23.252], [5.646, 9.709, 22.146], [3.818, 0.896, 16.927], [5.645, 5.9, 23.678], [2.555, 4.424, 20.089], [8.587, 8.178, 14.905], [1.196, 3.408, 18.101], [7.398, 0.323, 21.854], [5.644, 3.086, 23.626], [9.146, 3.083, 23.634], [2.144, 9.712, 22.143], [2.142, 8.339, 23.615], [0.394, 8.299, 21.662], [7.396, 7.045, 23.251], [0.394, 0.326, 21.856], [9.145, 4.455, 22.159], [7.404, 3.046, 21.673], [5.641, 8.34, 23.621], [0.012, 4.399, 15.903], [3.896, 8.3, 21.663], [9.198, 2.189, 18.505], [4.69, 2.756, 16.247], [2.155, 7.148, 19.668], [9.234, 9.38, 19.979], [5.452, 0.036, 18.074], [3.783, 3.856, 17.723], [7.4, 8.295, 21.664], [3.894, 5.572, 21.866], [5.366, 1.519, 19.538], [3.898, 0.326, 21.858], [5.645, 4.46, 22.156], [2.147, 3.086, 23.626], [7.513, 0.07, 14.534], [8.476, 4.302, 19.587], [5.959, 6.898, 19.656], [0.393, 7.047, 23.248], [0.266, 5.777, 18.604], [4.153, 7.819, 19.61], [9.144, 0.639, 23.672], [8.572, 7.017, 19.048], [7.397, 5.572, 21.865], [2.142, 4.459, 22.155], [3.897, 3.048, 21.669], [6.449, 3.306, 17.942], [1.802, 5.944, 16.38], [7.513, 0.364, 18.87], [9.131, 10.09, 16.574], [6.243, 1.084, 16.341], [0.636, 0.323, 13.557], [1.291, 5.716, 14.243], [2.143, 8.819, 15.762], [2.468, 1.713, 19.259], [0.945, 5.238, 15.544], [5.984, 6.024, 16.968], [1.534, 2.118, 18.378], [6.352, 8.836, 17.705], [0.894, 1.103, 17.639], [7.879, 7.443, 14.009], [2.576, 7.225, 15.055], [7.471, 6.194, 14.354], [7.557, 4.567, 15.124], [4.77, 6.517, 16.808], [9.771, 5.412, 12.827], [6.42, 0.705, 15.036]]}, "structure_after_r2SCAN": {"cell_angstrom": [10.5, 10.5, 29.0], "elements": "O O O O O Si Si O Si Si Si Si O O O O O O Si O O O Si O Si Si O Si Si O O O O O O Si O O O O Si O O O O Si Si Si O O O Si Si Si O O O O O O O Si O O O Si O O Si Si O O Hf Hf O Hf Hf O Hf O O O O O Hf O O O O Hf O O Hf Hf Hf Hf Hf O Hf O O Hf Hf O O O O O O O O Hf O O Hf O Hf O O O O O Hf O O Hf O O O O O Hf O O O O Hf O Hf O O O Hf O O O O O O B O O O B O B O O B Ti O Ti B O B", "tags": "111000101010110100111100010011000101110011101011010100111101110001110000212121122211121111122121111122212111222222222221211111122122211121121222111111111111111111111", "positions_angstrom": [[7.243, 0.715, 9.698], [1.154, 7.873, 9.82], [7.566, 7.941, 12.722], [3.056, 2.138, 5.44], [9.836, 2.84, 7.733], [6.588, 8.017, 8.69], [8.783, 5.325, 11.489], [6.633, 6.939, 7.486], [2.701, 8.234, 9.451], [5.746, 5.693, 6.998], [8.467, 2.732, 12.375], [9.728, 3.36, 6.179], [9.374, 10.007, 10.609], [5.355, 1.07, 14.124], [7.892, 8.933, 8.535], [3.312, 1.673, 12.683], [4.562, 0.267, 6.608], [6.863, 2.815, 7.673], [6.566, 7.086, 11.748], [1.29, 1.197, 14.268], [7.044, 2.102, 12.008], [6.479, 7.564, 10.217], [1.737, 2.535, 6.274], [1.404, 1.349, 7.35], [3.181, 6.99, 6.853], [0.51, 6.404, 10.073], [0.522, 5.616, 8.682], [4.098, 9.515, 7.474], [8.811, 9.74, 14.941], [4.078, 9.564, 13.12], [2.936, 9.624, 8.626], [5.341, 8.984, 8.363], [10.031, 4.957, 6.304], [0.986, 0.03, 12.187], [1.696, 6.51, 6.452], [10.387, 0.653, 11.168], [3.512, 8.362, 10.813], [2.645, 7.464, 13.178], [3.284, 7.019, 8.488], [5.412, 4.876, 8.359], [4.495, 0.587, 12.808], [0.49, 1.499, 9.9], [8.376, 3.372, 13.852], [1.871, 3.975, 7.043], [9.6, 1.604, 12.22], [6.883, 3.196, 6.078], [0.846, 5.021, 12.728], [2.278, 2.394, 13.71], [3.531, 8.483, 6.352], [1.389, 3.498, 12.879], [0.426, 2.668, 5.318], [3.837, 8.15, 12.363], [5.512, 3.273, 8.473], [0.095, 1.511, 8.306], [9.427, 6.4, 10.458], [8.85, 3.754, 11.137], [1.322, 5.636, 11.289], [7.211, 5.606, 11.676], [6.562, 4.777, 5.949], [5.223, 0.499, 11.371], [10.114, 10.04, 14.058], [8.46, 10.229, 9.279], [9.449, 0.382, 8.208], [4.343, 6.039, 6.273], [8.344, 2.953, 5.471], [6.296, 1.509, 10.726], [5.561, 2.737, 9.974], [5.114, 7.159, 12.421], [0.892, 5.282, 7.144], [4.426, 1.811, 6.231], [4.299, 2.592, 7.654], [5.72, 2.302, 5.383], [7.378, 1.663, 23.136], [2.265, 5.288, 18.29], [2.126, 0.52, 23.555], [0.079, 7.55, 19.405], [3.878, 1.67, 23.136], [5.513, 9.328, 19.978], [9.551, 0.14, 18.233], [2.123, 5.774, 23.563], [0.375, 2.923, 21.557], [9.126, 8.213, 23.505], [5.93, 3.78, 15.067], [3.609, 9.311, 18.366], [4.011, 2.921, 19.467], [5.63, 0.52, 23.559], [4.266, 6.868, 15.494], [8.203, 4.736, 16.82], [3.905, 6.526, 17.807], [7.28, 2.339, 19.364], [0.662, 9.077, 18.256], [0.373, 5.449, 21.749], [3.873, 6.924, 23.133], [2.243, 10.05, 17.153], [9.126, 9.581, 22.027], [6.901, 5.27, 18.552], [7.303, 8.456, 19.316], [5.686, 4.144, 19.957], [9.769, 4.037, 17.825], [3.104, 3.004, 14.946], [9.123, 5.772, 23.566], [0.375, 1.666, 23.136], [5.627, 9.584, 22.03], [3.814, 0.824, 16.803], [5.625, 5.776, 23.563], [2.538, 4.316, 19.978], [8.539, 8.152, 14.879], [1.208, 3.342, 17.954], [7.378, 0.198, 21.738], [5.625, 2.962, 23.51], [9.126, 2.958, 23.519], [2.125, 9.587, 22.027], [2.122, 8.215, 23.499], [0.375, 8.175, 21.546], [7.376, 6.92, 23.135], [0.375, 0.202, 21.741], [9.125, 4.33, 22.044], [7.385, 2.921, 21.557], [5.622, 8.216, 23.505], [0.003, 4.372, 15.819], [3.876, 8.176, 21.547], [9.206, 2.114, 18.464], [4.686, 2.682, 16.134], [2.143, 7.074, 19.546], [9.225, 9.281, 19.869], [5.442, -0.045, 17.966], [3.792, 3.779, 17.627], [7.38, 8.17, 21.549], [3.874, 5.448, 21.75], [5.351, 1.421, 19.435], [3.879, 0.202, 21.743], [5.626, 4.336, 22.041], [2.127, 2.961, 23.511], [7.506, 0.063, 14.411], [8.46, 4.222, 19.505], [5.951, 6.813, 19.541], [0.374, 6.922, 23.133], [0.258, 5.685, 18.526], [4.148, 7.737, 19.484], [9.124, 0.515, 23.557], [8.555, 6.932, 18.924], [7.377, 5.448, 21.749], [2.123, 4.334, 22.04], [3.877, 2.923, 21.554], [6.458, 3.204, 17.835], [1.792, 5.915, 16.312], [7.504, 0.269, 18.762], [9.099, 10.082, 16.48], [6.249, 1.024, 16.248], [0.621, 0.266, 13.514], [1.313, 5.668, 14.176], [2.119, 8.773, 15.681], [2.452, 1.612, 19.093], [0.946, 5.201, 15.474], [5.981, 5.91, 16.852], [1.518, 2.046, 18.219], [6.31, 8.743, 17.594], [0.853, 1.052, 17.486], [7.85, 7.414, 13.974], [2.573, 7.185, 14.976], [7.454, 6.162, 14.308], [7.525, 4.53, 15.068], [4.78, 6.44, 16.699], [9.769, 5.407, 12.795], [6.414, 0.677, 14.937]]}, "run_times": ["melt and quench of 2 cells with the learned potential PET-MAD, 64 runs (165 atoms): 2,406 to 5,073 s each on 4 vCPUs (AMD EPYC, Intel Xeon).", "r²SCAN relaxation, 128 runs (165 atoms): 118 to 1,093 s each on 16 vCPUs (AMD EPYC, Intel Xeon).", "HSE06 single point, 4 runs (165 atoms): 463 to 652 s each on 16 vCPUs (AMD EPYC, Intel Xeon)."]}